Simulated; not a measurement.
{"material": "amorphous SiO₂/largely crystalline HfO₂ with an oxide layer of 75% Ti and 25% Bi", "family": "dipole layers between amorphous silica and largely crystalline hafnia", "design": {"dopant": "Ti", "codopant": "Bi", "share": 25}, "added_cations_1e14_per_cm2": {"Bi": 1.81, "Ti": 5.44}, "method": "Learned potentials made this structure. NEP89 quenched the two films, and PET-MAD relaxed them, and then, with every mass set to 25 u, melted the middle of the stack at 5000 K, held it at 3200 K for 4.5 ps, cooled it to 1400 K in 9 ps and then to 100 K, and relaxed it. r²SCAN at 500 eV (PAW, Γ point, dipole correction) then relaxed it for up to 12 steps, towards 0.12 eV/Å. Atoms tagged 0 stayed where the potentials put them, and those tagged 2 moved as one body. The undoped stacks' and crystalline oxides' values were calculated beforehand in the DFT code, with the same PAW files. A threshold shift is the vacuum step of a blank, which is the same stack with a layer of HfO₂, less this stack's.", "check_against_measurements": "This method missed its check: for six elements, differences between mean shifts were 0.32 V off, where 0.25 was allowed and predicting no change gives 0.44. That supports a large change's direction, and not its size. The other quantities are unchecked. No measured shift was compared for Bi. Measured with Ti alone, in other stacks: about +0.25 V for 1 nm of its oxide (Maeng et al., Applied Physics Letters 96, 082905, 2010).", "limits": "There is no silicon channel, gate metal or fixed charge, and the layer was put at the interface by hand. The potentials have no explicit long-range electrostatics. PET-MAD's energies favour large dipoles more than r²SCAN's do, so it probably exaggerates differences between layers. The slab's free faces can set its gap. The melt's height is fixed by an assumed volume for each oxide, which the added thickness mostly repeats.", "note": "This is one small glass. Its step scatters from glass to glass by 0.6 to 1.2 V, depending on the layer, so only the mean of many is a prediction. A state's shares are as the DFT code divides it among the atoms, and another division would give other shares.", "zero_of_the_shifts": "The blank only adds HfO₂ to HfO₂, which should shift nothing, yet its vacuum step lies 0.26 ± 0.05 V from that of the stack with no layer, for an unknown cause. So the zero of these shifts is unsure by about that much, and those from the blank were mostly more negative than the measured ones.", "threshold_shift_of_all_cells_V": {"mean": -0.28, "standard_error": 0.057, "cells": 126, "mean_from_the_stack_with_no_layer": -0.018}, "left_out_of_the_mean_because": "the gap was under 0.2 eV", "r2SCAN": {"vacuum_step_hafnia_less_silica_eV": -3.23, "slab_gap_eV": 0.035, "highest_filled_state_shares": {"O": 0.95, "Si": 0.04, "Hf": 0.0, "Ti": 0.01, "Bi": 0.0}, "lowest_empty_state_shares": {"O": 0.18, "Si": 0.0, "Hf": 0.03, "Ti": 0.78, "Bi": 0.0}, "threshold_shift_V": 0.845, "largest_force_left_eV_per_angstrom": 0.066, "dopants": {"Bi": {"effective_coordination_number": 2.92, "oxygen_bond_angstrom": 2.098, "share_of_its_oxygens_on_Si": 0.5, "share_of_its_oxygens_on_Hf": 0.33}, "Ti": {"effective_coordination_number": 4.78, "oxygen_bond_angstrom": 1.904, "share_of_its_oxygens_on_Si": 0.32, "share_of_its_oxygens_on_Hf": 0.56}}, "Si_O_Si_bridges": 41, "oxygens_on_one_Si": 14, "O_O_bonds": 0}, "structure_from_the_learned_potentials": {"cell_angstrom": [10.5, 10.5, 29.0], "elements": "O Si Si Si O O O Si O O O Si Si O Si O Si Si Si O Si O O Si O O O Si Si O O O O O Si O O Si O O Si O O O O Si O O Si O O O O Si O Si O O O Si Si O O Si O O O O O O O O Hf O O Hf O O O O Hf O O Hf Hf O Hf O O O Hf O Hf O O O O O Hf O Hf O O O Hf O O Hf O O Hf Hf O O Hf O O O O Hf Hf O O O O Hf O Hf O O Hf O O O Hf O O O Hf O Hf O O Hf Ti O O Ti O Bi O O O Ti Ti O O O O Ti O O Bi O Ti O O", "tags": "11100011111001000110111001011001110001011000001100101011000001110010000121212211121221122211111221212111221211112122221122111122221211222222112111111111111111111111111", "positions_angstrom": [[1.974, 6.396, 15.254], [4.321, 4.823, 11.128], [6.682, 7.052, 9.024], [1.159, 3.825, 5.877], [6.919, 7.622, 5.892], [6.469, 1.469, 6.114], [10.398, 3.936, 9.714], [9.566, 2.658, 10.335], [7.953, 8.558, 12.953], [6.356, 10.02, 14.441], [3.699, 8.949, 10.969], [8.874, 3.632, 6.202], [10.361, 4.846, 8.377], [3.863, 5.407, 18.966], [3.841, 4.795, 5.68], [1.033, 4.197, 7.463], [7.846, 0.888, 6.791], [8.94, 8.56, 14.262], [3.353, 10.248, 10.08], [4.77, 3.497, 5.281], [7.478, 4.602, 10.754], [9.926, 1.136, 9.904], [0.251, 0.397, 16.348], [8.081, 8.376, 6.776], [1.217, 0.791, 8.113], [8.195, 4.629, 12.257], [1.856, 8.238, 7.294], [6.485, 9.285, 12.983], [0.469, 0.036, 9.292], [8.982, 2.022, 6.495], [10.392, 9.069, 8.746], [5.955, 4.841, 11.372], [5.938, 7.73, 10.275], [6.25, 5.762, 14.184], [2.26, 1.358, 7.011], [3.602, 4.779, 7.279], [3.718, 9.927, 8.504], [0.409, 6.216, 14.874], [2.317, 4.683, 5.088], [8.015, 3.19, 10.146], [5.176, 1.283, 12.04], [7.567, 8.204, 8.335], [1.594, 2.268, 5.862], [10.159, 4.002, 5.25], [4.715, 6.122, 5.359], [6.066, 3.047, 6.164], [3.898, 6.381, 11.226], [6.175, 10.482, 11.963], [0.318, 7.854, 7.77], [0.245, 6.421, 8.543], [1.732, 10.379, 10.343], [8.157, 9.908, 6.235], [4.11, 1.362, 13.313], [4.162, 3.597, 8.222], [9.438, 10.11, 14.32], [4.715, 7.775, 11.313], [7.372, 3.883, 5.64], [3.384, 2.216, 7.823], [7.768, 0.681, 8.377], [3.17, 9.232, 7.127], [5.41, 7.195, 6.368], [4.021, 4.086, 9.738], [7.577, 5.805, 9.659], [9.657, 0.912, 15.283], [5.585, 6.609, 7.884], [2.811, 0.039, 6.234], [4.187, 1.035, 10.708], [9.612, 7.793, 6.649], [8.996, 4.578, 7.525], [4.389, 8.449, 6.437], [5.712, 3.369, 7.736], [5.363, 8.12, 12.78], [4.138, 10.395, 23.483], [9.39, 5.028, 19.758], [5.611, 10.396, 22.098], [2.81, 3.374, 19.558], [2.846, 8.653, 23.856], [8.131, 6.894, 21.904], [10.166, 5.807, 16.252], [9.469, 1.746, 19.828], [2.843, 0.035, 19.654], [8.134, 3.395, 21.905], [2.029, 9.684, 17.942], [4.138, 3.396, 23.486], [6.722, 5.148, 22.39], [4.831, 3.305, 19.632], [0.149, 5.316, 18.135], [5.606, 6.897, 22.096], [0.039, 1.645, 23.906], [0.039, 8.647, 23.909], [5.436, 1.663, 18.637], [8.038, 8.159, 15.56], [8.128, 6.707, 19.808], [6.905, 1.663, 20.262], [1.611, 5.067, 20.246], [2.885, 10.397, 21.898], [5.286, 8.644, 23.912], [1.537, 8.633, 20.221], [9.39, 3.395, 23.487], [6.134, 2.564, 12.273], [1.472, 5.15, 22.384], [1.817, 1.675, 20.314], [6.977, 3.056, 18.11], [2.802, 1.415, 15.564], [1.476, 1.648, 22.383], [0.354, 6.899, 22.093], [6.641, 6.884, 18.409], [6.726, 1.646, 22.392], [7.08, 10.445, 18.198], [9.692, 7.215, 18.648], [5.797, 8.767, 18.716], [6.509, 6.753, 15.858], [5.61, 3.397, 22.099], [4.747, 6.168, 16.67], [1.475, 8.648, 22.382], [0.359, 10.398, 22.093], [0.037, 5.147, 23.909], [5.284, 5.147, 23.912], [10.197, 2.214, 14.485], [3.032, 5.178, 16.445], [9.388, 6.896, 23.486], [8.136, 10.39, 21.906], [5.751, 8.752, 16.689], [1.623, 6.88, 18.098], [0.286, 4.989, 13.777], [8.342, 0.135, 19.83], [2.883, 3.398, 21.902], [9.393, 10.394, 23.485], [8.097, 5.148, 23.86], [8.099, 1.648, 23.861], [8.341, 3.287, 19.751], [2.843, 5.152, 23.855], [4.095, 8.172, 19.453], [8.177, 3.809, 14.592], [6.724, 8.646, 22.389], [2.879, 6.906, 21.9], [0.358, 3.398, 22.094], [2.847, 1.649, 23.855], [4.135, 6.898, 23.484], [5.287, 1.646, 23.912], [2.761, 6.783, 19.792], [6.874, 5.053, 20.152], [8.097, 8.646, 23.862], [5.699, 4.877, 18.338], [9.609, 3.671, 13.383], [7.259, 8.652, 20.215], [9.396, 3.608, 17.585], [6.565, 4.078, 13.446], [9.85, 9.762, 18.911], [2.063, 10.051, 15.833], [4.527, 3.591, 17.098], [8.214, 1.296, 16.014], [3.156, 3.836, 14.953], [8.039, 3.386, 16.475], [4.391, 2.466, 15.646], [5.398, 1.049, 16.591], [10.024, 2.718, 11.901], [7.204, 5.08, 16.741], [3.362, 1.616, 18.464], [6.684, 10.331, 16.168], [5.868, 3.072, 14.828], [3.633, 4.046, 12.321], [2.421, 2.67, 13.271], [10.234, 7.565, 14.198], [0.573, 8.565, 18.634], [1.817, 4.149, 17.782], [4.855, 10.472, 19.553]]}, "structure_after_r2SCAN": {"cell_angstrom": [10.5, 10.5, 29.0], "elements": "O Si Si Si O O O Si O O O Si Si O Si O Si Si Si O Si O O Si O O O Si Si O O O O O Si O O Si O O Si O O O O Si O O Si O O O O Si O Si O O O Si Si O O Si O O O O O O O O Hf O O Hf O O O O Hf O O Hf Hf O Hf O O O Hf O Hf O O O O O Hf O Hf O O O Hf O O Hf O O Hf Hf O O Hf O O O O Hf Hf O O O O Hf O Hf O O Hf O O O Hf O O O Hf O Hf O O Hf Ti O O Ti O Bi O O O Ti Ti O O O O Ti O O Bi O Ti O O", "tags": "11100011111001000110111001011001110001011000001100101011000001110010000121212211121221122211111221212111221211112122221122111122221211222222112111111111111111111111111", "positions_angstrom": [[1.441, 5.766, 15.461], [4.173, 4.68, 11.112], [6.66, 7.059, 9.039], [1.159, 3.825, 5.877], [6.919, 7.622, 5.892], [6.469, 1.469, 6.114], [10.332, 3.919, 9.709], [9.448, 2.636, 10.244], [7.587, 8.124, 13.104], [5.856, 9.461, 14.544], [3.482, 8.791, 10.882], [8.874, 3.632, 6.202], [10.361, 4.846, 8.377], [3.122, 4.662, 18.853], [3.841, 4.795, 5.68], [1.033, 4.197, 7.463], [7.846, 0.888, 6.791], [8.454, 7.921, 14.476], [3.24, 10.153, 10.056], [4.77, 3.497, 5.281], [7.324, 4.531, 10.85], [9.878, 1.142, 9.835], [-0.176, 0.289, 16.456], [8.081, 8.376, 6.776], [1.217, 0.791, 8.113], [7.92, 4.363, 12.414], [1.856, 8.238, 7.294], [6.136, 8.872, 13.062], [0.413, 0.044, 9.252], [8.982, 2.022, 6.495], [10.392, 9.069, 8.746], [5.775, 4.642, 11.394], [5.802, 7.726, 10.237], [5.764, 5.328, 14.271], [2.26, 1.358, 7.011], [3.602, 4.779, 7.279], [3.718, 9.927, 8.504], [-0.099, 5.529, 15.041], [2.317, 4.683, 5.088], [7.908, 3.19, 10.139], [5.012, 1.012, 12.134], [7.567, 8.204, 8.335], [1.594, 2.268, 5.862], [10.159, 4.002, 5.25], [4.715, 6.122, 5.359], [6.066, 3.047, 6.164], [3.711, 6.213, 11.0], [5.951, 10.177, 12.138], [0.318, 7.854, 7.77], [0.245, 6.421, 8.543], [1.644, 10.38, 10.344], [8.157, 9.908, 6.235], [3.883, 1.197, 13.361], [4.162, 3.597, 8.222], [9.156, 9.372, 14.721], [4.501, 7.606, 11.168], [7.372, 3.883, 5.64], [3.384, 2.216, 7.823], [7.768, 0.681, 8.377], [3.17, 9.232, 7.127], [5.41, 7.195, 6.368], [3.889, 3.885, 9.764], [7.463, 5.807, 9.821], [9.126, 0.384, 15.376], [5.585, 6.609, 7.884], [2.811, 0.039, 6.234], [4.067, 0.877, 10.795], [9.612, 7.793, 6.649], [8.996, 4.578, 7.525], [4.389, 8.449, 6.437], [5.712, 3.369, 7.736], [5.015, 7.768, 12.704], [3.395, 9.562, 23.513], [8.653, 4.238, 19.883], [4.867, 9.563, 22.128], [2.045, 2.52, 19.556], [2.102, 7.82, 23.886], [7.388, 6.061, 21.934], [9.596, 5.029, 16.343], [8.744, 0.955, 19.895], [2.131, -0.801, 19.655], [7.391, 2.562, 21.935], [1.252, 8.892, 17.962], [3.395, 2.562, 23.516], [5.979, 4.315, 22.42], [4.046, 2.552, 19.651], [-0.569, 4.467, 18.231], [4.862, 6.064, 22.126], [-0.704, 0.812, 23.936], [-0.704, 7.814, 23.939], [4.7, 0.945, 18.639], [7.45, 7.575, 15.714], [7.385, 5.908, 19.843], [6.172, 0.874, 20.284], [0.894, 4.255, 20.272], [2.142, 9.563, 21.928], [4.543, 7.811, 23.942], [0.776, 7.816, 20.266], [8.647, 2.562, 23.517], [5.975, 2.279, 12.351], [0.729, 4.317, 22.414], [1.09, 0.827, 20.342], [6.234, 2.336, 18.144], [2.532, 0.559, 15.511], [0.732, 0.814, 22.413], [-0.389, 6.066, 22.124], [5.893, 6.159, 18.458], [5.982, 0.812, 22.422], [6.408, 9.673, 18.266], [8.947, 6.381, 18.698], [5.06, 8.035, 18.768], [5.89, 6.165, 16.03], [4.867, 2.564, 22.129], [4.126, 5.401, 16.664], [0.731, 7.815, 22.412], [-0.384, 9.564, 22.123], [-0.706, 4.314, 23.939], [4.54, 4.314, 23.942], [9.491, 1.5, 14.266], [2.422, 4.391, 16.545], [8.645, 6.063, 23.516], [7.393, 9.556, 21.936], [5.08, 8.073, 16.744], [0.878, 6.089, 18.193], [-0.023, 4.321, 13.924], [7.651, -0.652, 19.88], [2.14, 2.565, 21.932], [8.65, 9.56, 23.515], [7.354, 4.315, 23.89], [7.356, 0.815, 23.891], [7.611, 2.502, 19.734], [2.1, 4.319, 23.885], [3.319, 7.457, 19.49], [7.807, 3.412, 14.7], [5.981, 7.813, 22.419], [2.136, 6.072, 21.93], [-0.385, 2.565, 22.124], [2.104, 0.816, 23.885], [3.392, 6.065, 23.514], [4.544, 0.812, 23.942], [2.052, 5.983, 19.808], [6.125, 4.263, 20.176], [7.354, 7.812, 23.892], [5.004, 4.113, 18.32], [9.208, 3.15, 13.395], [6.498, 7.854, 20.277], [8.641, 2.861, 17.704], [6.253, 3.698, 13.594], [9.076, 8.932, 18.881], [1.307, 9.479, 15.856], [3.867, 2.796, 17.072], [7.646, 0.652, 16.054], [2.644, 3.168, 14.909], [7.312, 2.749, 16.428], [3.929, 1.757, 15.474], [4.901, 0.425, 16.608], [9.871, 2.609, 11.828], [6.585, 4.448, 16.866], [2.627, 0.802, 18.466], [6.15, 9.662, 16.285], [5.58, 2.592, 15.022], [3.473, 3.974, 12.372], [2.165, 2.505, 12.95], [9.659, 6.835, 14.381], [-0.163, 7.736, 18.662], [1.114, 3.332, 17.813], [4.146, 9.728, 19.564]]}, "run_times": ["melt and quench of 2 cells with the learned potential PET-MAD, 64 runs (167 atoms): 2,158 to 6,281 s each on 4 vCPUs (AMD EPYC, Intel Xeon).", "r²SCAN relaxation, 128 runs (167 atoms): 103 to 1,185 s each on 16 vCPUs (AMD EPYC, Intel Xeon).", "HSE06 single point, 4 runs (167 atoms): 488 to 725 s each on 16 vCPUs (AMD EPYC, Intel Xeon)."]}